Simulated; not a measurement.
{"formula": "Fe2Pt3Cu", "space_group": "P4/mmm", "property": "electric field gradients and quadrupole couplings", "method": {"name": "r²SCAN", "program": "dft", "known_error": "These runs use the DFT code's usual PAW data, as the ground state did."}, "notes": ["The gradients are for atoms at rest. Vzz is the tensor's principal value of largest size. A coupling is the size of eQVzz/h, for the isotope's tabulated quadrupole moment Q (Stone, IAEA, INDC(NDS)-0833, 2021). A site's number counts its element's sites in the structure's order.", "Spin–orbit coupling is left out, which can move the gradients at and beside Pt. In our tests it moved some heavy elements' by next to nothing, and Bi's in Bi₂Se₃ by over half.", "The gradients are those of the magnetic state, whose order, uneven filling of the orbitals or slight distortion can give a site a gradient or an asymmetry that the structure's symmetry forbids. Where it makes a site's atoms differ, the largest is given. An NQR line leaves out the hyperfine field of that order, which would split it.", "The remaining notes are on the crystal's structure and ground state.", "r²SCAN puts the magnetic metals Cr, Fe and Co too low in energy beside many of their compounds, so one that has been made can seem unstable, most of all where that element is among its competing phases.", "r²SCAN can give a metal moments that are too large, or that the real one lacks, and can choose the wrong order."], "caution": "Some of these results are doubtful; see the notes after them.", "values": {"sites": {"Fe": {"Vzz_1e21_V_per_m2": 1.89, "asymmetry": 0.0}, "Pt1": {"Vzz_1e21_V_per_m2": 6.25, "asymmetry": 0.0, "Vzz_axis": "along c"}, "Pt2": {"Vzz_1e21_V_per_m2": 12.1, "asymmetry": 0.0, "Vzz_axis": "along c"}, "Cu": {"Vzz_1e21_V_per_m2": -0.43, "asymmetry": 0.0, "isotope": "63Cu", "quadrupole_coupling_size_MHz": 2.3, "highest_NQR_line_MHz": 1.15}}}, "structure": {"cell": {"a": 2.749, "c": 10.928}, "sites": [["Fe", "2g", 0, 0, 0.1696], ["Pt", "1c", 0.5, 0.5, 0], ["Pt", "2h", 0.5, 0.5, 0.3343], ["Cu", "1b", 0, 0, 0.5]], "relaxed_in": "r²SCAN", "starting_structure": "a calculated one from the Alexandria database"}, "ground_state": {"method": "r²SCAN", "program": "dft", "energy_above_hull_meV_per_atom": 30, "magnetic_order": "ferromagnetic"}, "notes_on_the_results": {"notes": ["By Löwdin's projections in the DFT code, Pt1's d orbitals hold 9.06 electrons, and dxy + dx²−y² − (dxz + dyz)/2 − dz² is −0.06, with z along the axis of Vzz; Pt2's d orbitals hold 9.10 electrons, and dxy + dx²−y² − (dxz + dyz)/2 − dz² is −0.06, with z along the axis of Vzz. These counts move charge from anions to cations, so they compare only between sites with like neighbours, and to about 0.03 electron. A positive imbalance makes Vzz more positive, but uneven p orbitals, which aren't counted, often outweigh it.", "The gradient at Pt1 and Pt2 is what is left of large parts that cancel.", "At Fe and Cu, a coarser mesh of k-points may change the gradient by up to a quarter, or by 0.04 × 10²¹ V/m² where it is small.", "We haven't compared a gradient at Pt1 and Pt2 with measurement, so the known error doesn't cover it."]}, "run_times": {"this_property": ["r²SCAN single point with electric field gradients (6 atoms, 4,840 k-points, spin-polarised): 34 s on 16 vCPUs (Intel Xeon).", "r²SCAN single point with electric field gradients on a coarser k-mesh as a check (6 atoms, 2,048 k-points, spin-polarised): 2.6 min on 4 vCPUs (Intel Xeon).", "r²SCAN single point (6 atoms, 1,296 k-points, spin-polarised): 79 s on 4 vCPUs (AMD EPYC).", "Together these used 25 vCPU-minutes."]}}